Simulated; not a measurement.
{"fragment": "CCC", "formula": "C3", "face": "Ru(10-15)", "about": "Part of a network of reactions for the thermal atomic layer deposition of Ru on itself. The slab was cut from the crystal at rev-vdW-DF2's lattice (a = 2.711, c = 4.276 Å), and is 7.2 Å thick, with its lowest 50% of atoms held. It has narrow (0001) terraces, between steps of both close-packed sorts. In rev-vdW-DF2's tests of this slab with Cl, CO and an adatom, a finer k-mesh than the energies' moved an energy of adsorption by up to 0.01 eV (0.6%), a wider cell (where the site was the same) by 0.01 eV (0.6%), and more held layers by 0.13 eV (7.0%), where the percentages are of those energies' mean size.", "method": "Plane-wave PAW DFT. rev-vdW-DF2 made the structures and vibrations, from starts that learned potentials proposed, and r²SCAN+rVV10, optB88-vdW and RPBE are single points on those structures. optB88-vdW is close kin to rev-vdW-DF2, so their agreement shows little, and RPBE has no dispersion, so it binds large fragments too weakly. A star marks what is adsorbed. Each fragment is alone in its cell on a clean face, where a film that grows is crowded and rough. Energies are electronic, with no zero-point energy unless they say so. The slab is Ru80, with its lowest 40 atoms held, in a cell of 1.35 nm² by 22.5 Å, with a dipole correction. Its k-mesh is 2×2 shifted for structures and 3×3 for energies, which are extrapolated from a Gaussian smearing of 0.2 eV. Each energy had a search for lower electronic states. rev-vdW-DF2's also tested for a magnet, and the other methods have spin only where it found one. Free molecules and solids were relaxed in rev-vdW-DF2 too, in cells and meshes of their own, and each method has one cutoff for them and the slab. Atoms count as bonded within 1.22 times the sum of their covalent radii plus 0.1 Å, and hollows of different stacking aren't told apart. Wavenumbers are with the slab held still, so by the reduced mass the stretch of a bond to one of its atoms is too low, by up to about half where that atom is much the lighter.", "search": "The learned potential PET-MAD relaxed 112 starts, which were made by docking it at random sites. It then tried 64 changes to the lowest. Another learned potential relaxed 144 more starts. DFT relaxed 5 of the proposed structures.", "known_errors": ["Against 9 binding energies of H, O and small molecules on Ru, Rh and Ir, derived from measurements, the mean absolute error was 0.33 eV (29% of the mean size) in rev-vdW-DF2, 0.49 (43%) in r²SCAN+rVV10, 0.33 (29%) in optB88-vdW and 0.29 (25%) in RPBE. In rev-vdW-DF2, all of them were too strong. RPBE's error is mostly that of NH₃ and two alkanes, which it binds too weakly or not at all. In rev-vdW-DF2, 7 differences between them of over 0.2 eV (0.61 on average) were 25% off, and 100% had the right sign. So rev-vdW-DF2 missed our pass mark (0.2 eV and 25%, with differences under 50% off and 85% right in sign). Trends between faces are barely tested. No measured case had a halogen, a precursor or a large ligand, or was on Mo or a compound.", "No measured case had B, Si, P, a bare cluster or a C–C scission, and the error in an energy of formation grows with each atom.", "A random 75 early fragments were searched again, about three times as hard and from another seed. In rev-vdW-DF2 that found a state over 0.1 eV lower (3% of a mean formation energy) in 6 of them, by at most 0.8 eV. The larger ones among them had had about 50 to 65 starts on PET-MAD, where later ones have 112."], "formation_energy_eV": {"reaction": "3 CH4(g) → CCC* + 6 H2(g)", "rev-vdW-DF2": 3.87, "r²SCAN+rVV10": 4.27, "optB88-vdW": 4.01, "RPBE": 4.9, "range": "1.03 eV, 24% of their mean size (0.40 eV without RPBE)", "signs": "agree"}, "formation_energy_per_atom_eV": {"rev-vdW-DF2": 1.29, "r²SCAN+rVV10": 1.42, "optB88-vdW": 1.34, "RPBE": 1.63}, "in_rev-vdW-DF2": {"bonded": "C to 3 Ru (×2); C to 2 Ru", "bonds_to_the_slab_Å": {"C1–Ru(s)": [2.04, 2.04, 2.14], "C2–Ru(s)": [2.3, 2.3], "C3–Ru(s)": [2.01, 2.24, 2.24]}, "own_bonds_Å": {"C1–C2": 1.39, "C2–C3": 1.33}, "bader_charge_e": -1.09, "bader_charges_e": {"C1": -0.39, "C2": -0.38, "C3": -0.32}, "work_function_eV": {"clean": 4.87, "with_it": 5.03}, "d_band_centre_of_the_bonded_atoms_when_clean_eV": -1.46, "largest_move_of_a_slab_atom_Å": 0.07, "wavenumbers_cm-1": "250 291 305 332 437 460 487 1032 1579", "poses_and_their_eV_above_it_on_the_structures_mesh": [["C to 3 Ru (×2); C to 2 Ru", 0.0], ["C to 2 Ru (×2); C to 3 Ru", 0.12], ["C to 3 Ru (×2); C to 2 Ru", 0.13], ["C to 4 Ru; C to 2 Ru; C to 3 Ru", 0.22], ["C to 2 Ru (×2); C to 3 Ru", 0.24]], "structure_Å": "C1 0.00 0.00 0.54; C2 -1.37 -0.15 0.71; C3 -2.69 -0.29 0.86; Ru(s) -0.08 -0.01 -1.60; Ru(s) 1.26 1.53 0.05; Ru(s) 1.56 -1.23 0.05; Ru(s) -2.47 1.10 -0.88; Ru(s) -2.18 -1.60 -0.88; Ru(s) -4.43 -0.48 -0.11"}, "run_times": ["a search for a fragment's poses with the learned potential PET-MAD (83 atoms): 281 s on 16 vCPUs (AMD EPYC).", "relaxations with a learned potential, and not DFT (83 atoms): 20 s on one shared H100.", "rev-vdW-DF2 relaxation of a slab, 6 runs (80 to 83 atoms): 45 to 931 s each on 16 vCPUs (AMD EPYC, Intel Xeon).", "rev-vdW-DF2 single point on a slab, with a search for lower electronic states, 3 runs (80 to 83 atoms): 29 to 1,145 s each on 16 vCPUs (AMD EPYC, Intel Xeon).", "r²SCAN+rVV10 single point on a slab, with a search for lower electronic states, 2 runs (80 to 83 atoms): 156 to 287 s each on 16 vCPUs (AMD EPYC).", "optB88-vdW single point on a slab, with a search for lower electronic states, 2 runs (80 to 83 atoms): 54 to 83 s each on 16 vCPUs (AMD EPYC).", "RPBE single point on a slab, with a search for lower electronic states, 2 runs (80 to 83 atoms): 37 to 76 s each on 16 vCPUs (AMD EPYC, Intel Xeon).", "rev-vdW-DF2 force constants of an adsorbate by finite differences in the DFT code (83 atoms): 374 s on 16 vCPUs (AMD EPYC)."]}